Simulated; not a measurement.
{"step": "Ni(dmap)* → Ni* + dmap*", "abbreviations": {"dmap": "1-dimethylamino-2-propoxide, C5H12NO"}, "face": "NiAl(100)", "about": "Part of a network of reactions for the thermal atomic layer deposition of NiAl on itself. The slab was cut from the crystal at rev-vdW-DF2's lattice (a = 2.881 Å), and is 8.6 Å thick, with its lowest 57% of atoms held and Al outermost. In rev-vdW-DF2 its surface energy is 26% above that of the lowest face that was tried, (110), at chemical potentials midway between those of the film's equilibria with its two neighbouring solids. In rev-vdW-DF2's tests of this slab with Cl, CO and an adatom, a finer k-mesh than the energies' moved an energy of adsorption by up to 0.02 eV (1.4%), a wider cell (where the site was the same) by 0.007 eV (0.4%), and more held layers by 0.03 eV (1.9%), where the percentages are of those energies' mean size.", "method": "Plane-wave PAW DFT in our DFT code. rev-vdW-DF2 made the structures and vibrations, from starts that learned potentials proposed, and r²SCAN+rVV10, optB88-vdW and RPBE are single points on those structures. optB88-vdW is close kin to rev-vdW-DF2, so their agreement shows little, and RPBE has no dispersion, so it binds large fragments too weakly. A star marks what is adsorbed. Each fragment is alone in its cell on a clean face, where a film that grows is crowded and rough. Energies are electronic, with no zero-point energy unless they say so. The slab is Al48Ni36, with its lowest 48 atoms held, in a cell of 1.00 nm² by 27.5 Å, with a dipole correction. Its k-mesh is 2×2 shifted for structures and 3×3 shifted for energies, which are extrapolated from a Gaussian smearing of 0.2 eV. Each energy had a search for lower electronic states. rev-vdW-DF2's also tested for a magnet, and the other methods have spin only where it found one. Wavenumbers are with the slab held still, so by the reduced mass the stretch of a bond to one of its atoms is too low, by up to about half where that atom is much the lighter. Reactants and products are each at their lowest found, and apart, from runs that aren't among those timed here. Atoms count as bonded within 1.22 times the sum of their covalent radii plus 0.1 Å, and hollows of different stacking aren't told apart.", "search": "The learned potential PET-MAD began 32 scans, and refined the lowest, which it also tried at 24 other places. Another learned potential climbed from 32 copies of the lowest tops. DFT tried 4 of the lowest paths, and a lower one may exist. Moves between sites and conformers are taken to be faster than the step. One calculator jumped between all these structures, which is the likely cause of any warning on its trajectory's energy.", "known_errors": ["Against 15 barriers of small molecules on Ru, Rh, Ir and NiAl, derived from measurements (three are those of functionals that match molecular beams, one of them RPBE), the mean absolute error was 0.41 eV (46% of the mean size) in rev-vdW-DF2, 0.50 (55%) in r²SCAN+rVV10, 0.35 (39%) in optB88-vdW and 0.16 (18%) in RPBE. On average rev-vdW-DF2 put the 7 from the gas 0.56 eV (77%) too low, the 5 splittings on the surface 0.29 eV (31%) too low and the 3 recombinations 0.28 eV (22%) too high. In rev-vdW-DF2, 29 differences between them of over 0.2 eV (0.87 on average) were 58% off, and 86% had the right sign. So rev-vdW-DF2 missed our pass mark (0.2 eV and 25%, with differences under 50% off and 85% right in sign). RPBE met it. Trends between faces are barely tested. No measured case had a halogen, a precursor or a large ligand, or was on Mo or a silicide.", "In all 26 whole reactions that were checked against tabulated enthalpies (of metal halides, carbonyls and RuO₄), all four methods put the way from the gaseous precursor to the film too far uphill, by a mean 1.6 to 1.9 eV a molecule (47% to 57% of the mean size). Their spread doesn't show this error, and how it's shared among the steps is unknown.", "A random 162 steps were searched again on PET-MAD alone, about three times as hard and from another seed. In rev-vdW-DF2 its top was over 0.1 eV lower (about 14% of a typical barrier) in 24, and that much higher in 11. Only 10 of the lower ones were converged saddles that lead to the products, and those were at most 0.5 eV lower.", "As a test of the program alone, VASP made r²SCAN+rVV10 single points on the same structures for 1099 steps of smaller fragments without spin. Its barriers differed from our DFT code's by a mean 0.004 eV (0.6% of their mean size), and by at most 0.03."], "outcome": "The top is a saddle that was converged on DFT's forces, with a negative curvature along its mode. DFT relaxations from its two sides gave the structures before and after it. Those could stop at 0.05 eV/Å, so either may be a shelf and no true minimum.", "top_above_the_reactants_eV": {"rev-vdW-DF2": 0.67, "r²SCAN+rVV10": 0.75, "optB88-vdW": 0.62, "RPBE": 0.61, "range": "0.14 eV, 21% of their mean size (0.13 eV without RPBE)"}, "reaction_energy_eV": {"rev-vdW-DF2": 0.17, "r²SCAN+rVV10": 0.3, "optB88-vdW": 0.14, "RPBE": 0.19, "range": "0.16 eV, 80% of their mean size (0.16 eV without RPBE)", "signs": "agree"}, "rates": {"about": "By transition-state theory, at kT/h over the highest in free energy of the top and the two sides, with no tunnelling, diffusion or count of equivalent paths. Where two fragments meet, a constant is per site, and is to be multiplied by both coverages. The adsorbate's atoms vibrate harmonically on a rigid slab, with imaginary modes and those under 50 cm⁻¹ raised to that, which understates the entropy of what is loosely bound.", "°C": [200, 300, 400], "forward": {"rev-vdW-DF2_zero_point_change_to_the_top_eV": -0.06, "rev-vdW-DF2_prefactor_over_the_top_at_300_°C_per_s": "1.1e+13", "log10_rate_constant_per_s": {"rev-vdW-DF2": [6.5, 7.6, 8.5], "r²SCAN+rVV10": [5.6, 7.0, 7.9], "optB88-vdW": [6.9, 8.1, 8.8], "RPBE": [7.0, 8.1, 8.9], "range": [1.4, 1.1, 1.0], "range_without_RPBE": [1.3, 1.1, 0.9]}}, "backward": {"rev-vdW-DF2_zero_point_change_to_the_top_eV": -0.05, "rev-vdW-DF2_prefactor_over_the_top_at_300_°C_per_s": "1.1e+13", "log10_rate_constant_per_s": {"rev-vdW-DF2": [8.2, 9.1, 9.7], "r²SCAN+rVV10": [8.8, 9.6, 10.1], "optB88-vdW": [8.4, 9.3, 9.9], "RPBE": [9.0, 9.7, 10.2], "range": [0.8, 0.6, 0.5], "range_without_RPBE": [0.6, 0.5, 0.4]}}}, "in_rev-vdW-DF2": {"apart": {"Ni(dmap)*": "Ni to 4 Al and 1 Ni; O to 2 Al", "Ni*": "Ni to 4 Al", "dmap*": "O to 2 Al; N to 1 Al"}, "along_the_path": {"before": {"eV_against_the_top_on_the_structures_mesh": -0.4, "parting_Ni1–N12_Å": 2.04, "bonded": "Ni to 4 Al and 1 Ni; O to 2 Al"}, "top": {"eV_against_the_top_on_the_structures_mesh": 0.0, "parting_Ni1–N12_Å": 2.76, "bonded": "Ni to 4 Al and 1 Ni; O to 2 Al"}, "after": {"eV_against_the_top_on_the_structures_mesh": -0.08, "parting_Ni1–N12_Å": 3.33, "bonded": "Ni to 4 Al and 1 Ni; O to 2 Al"}}, "at_the_top": {"bonds_to_the_slab_Å": {"Ni1–Al(s)": [2.34, 2.34, 2.36, 2.37], "Ni1–Ni(s)": [2.78], "O8–Al(s)": [1.91, 1.94]}, "own_bonds_Å": {"C2–C6": 1.52, "C6–O8": 1.45, "C6–C9": 1.53, "C9–N12": 1.47, "N12–C13": 1.46, "N12–C17": 1.47}, "bader_charge_e": -2.65, "bader_charges_e": {"Ni1": -1.68, "C2": 0.01, "C6": 0.48, "O8": -1.45, "C9": 0.32, "N12": -0.96, "C13": 0.31, "C17": 0.29}, "work_function_eV": {"clean": 4.22, "with_it": 3.17}, "d_band_centre_of_the_bonded_atoms_when_clean_eV": -1.98, "largest_move_of_a_slab_atom_Å": 0.17, "wavenumbers_cm-1": "62i 55 71 82 110 153 163 169 179 184 206 233 270 276 292 331 375 402 457 511 539 815 843 896 916 1008 1021 1038 1069 1078 1115 1136 1181 1232 1270 1292 1331 1354 1367 1382 1399 1409 1417 1426 1433 1437 1438 1445 2812 2820 2840 2870 2914 2923 2941 2970 2994 3005 3008 3012", "structure_Å": "Ni1 0.00 0.00 1.26; C2 4.78 -1.93 3.39; H3 4.80 -1.99 4.49; H4 4.97 -0.88 3.10; H5 5.59 -2.55 2.99; C6 3.44 -2.40 2.84; H7 3.29 -3.46 3.11; O8 3.46 -2.35 1.39; C9 2.31 -1.55 3.42; H10 2.48 -0.50 3.13; H11 2.41 -1.61 4.53; N12 0.93 -1.89 3.04; C13 0.60 -3.29 3.31; H14 -0.45 -3.47 3.05; H15 1.22 -3.97 2.71; H16 0.75 -3.54 4.39; C17 0.01 -1.02 3.77; H18 -1.03 -1.26 3.48; H19 0.22 0.04 3.52; H20 0.12 -1.14 4.87; Ni(s) -0.06 0.04 -1.52; Al(s) -0.40 2.00 0.08; Al(s) -2.03 -0.39 0.10; Al(s) 0.35 -1.92 -0.04; Al(s) 1.94 0.47 0.03; Al(s) 4.32 -1.25 0.05; Al(s) 2.84 -3.52 0.03"}}, "run_times": ["a search for a fragment's poses with the learned potential PET-MAD (104 atoms): 691 s on 16 vCPUs (AMD EPYC).", "a search for a step's saddles with the learned potential PET-MAD (104 atoms): 2,387 s on 16 vCPUs (AMD EPYC).", "rev-vdW-DF2 search for a saddle and its ends in our DFT code, with the learned potential PET-MAD choosing the steps, 2 runs (104 atoms): 1,004 to 1,035 s each on 16 vCPUs (AMD EPYC, Intel Xeon).", "rev-vdW-DF2 relaxation of a slab in our DFT code (84 atoms): 53 s on 16 vCPUs (Intel Xeon).", "rev-vdW-DF2 single point on a slab in our DFT code, with a search for lower electronic states, 3 runs (84 to 104 atoms): 37 to 381 s each on 16 vCPUs (AMD EPYC, Intel Xeon).", "r²SCAN+rVV10 single point on a slab in our DFT code, with a search for lower electronic states, 2 runs (84 to 104 atoms): 130 to 160 s each on 16 vCPUs (AMD EPYC).", "optB88-vdW single point on a slab in our DFT code, with a search for lower electronic states, 2 runs (84 to 104 atoms): 73 to 83 s each on 16 vCPUs (Intel Xeon).", "RPBE single point on a slab in our DFT code, with a search for lower electronic states, 2 runs (84 to 104 atoms): 44 to 53 s each on 16 vCPUs (Intel Xeon).", "searches for saddles and their ends with a learned potential, and not DFT (104 atoms): 8 s on one shared H100.", "rev-vdW-DF2 force constants of an adsorbate by finite differences in our DFT code, 4 runs (104 atoms): 375 to 1,594 s each on 16 vCPUs (AMD EPYC, Intel Xeon)."]}